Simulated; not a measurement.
{"formula": "K2Sc2As2O", "space_group": "I4/mmm", "property": "effective masses", "method": {"name": "r²SCAN without spin–orbit coupling or phonons, as the bare bands' conductivity masses, averaged over each edge's carriers at 300 K", "program": "The DFT code and BoltzTraP2 26.3.1"}, "notes": ["A carrier's mass is the harmonic mean over directions.", "The distance to the next band is the least at one k-point, among the states within 0.1 eV of the edge.", "Values are capped at 50 mₑ. A heavier mass is only rough, and the interpolation's noise can make it far too light.", "Coordinates of k are in the reciprocal axes of the conventional cell."], "caution": "Some of these results are doubtful; see the notes after them.", "structure": {"cell": {"a": 4.36, "c": 16.939}, "sites": [["K", "4e", 0, 0, 0.1795], ["Sc", "4c", 0, 0.5, 0], ["As", "4e", 0, 0, 0.3935], ["O", "2a", 0, 0, 0]], "relaxed_in": "r²SCAN", "starting_structure": "a calculated one from the Alexandria database"}, "values": {"electron_mass_mₑ": 0.31, "electron_masses_by_direction_mₑ": {"in the ab plane": 0.21, "along c": "over 50"}, "electron_density_of_states_mass_mₑ": 0.95, "effective_density_of_conduction_states_at_300_K_per_cm3": 2.3e+19, "conduction_bottom_at": "Γ", "distance_to_the_next_conduction_band_eV": 1.17, "hole_mass_mₑ": 0.91, "hole_masses_by_direction_mₑ": {"in the ab plane": 1.2, "along c": 0.6}, "hole_density_of_states_mass_mₑ": 2.5, "effective_density_of_valence_states_at_300_K_per_cm3": 1e+20, "valence_top_at": "near k = (0.14, 0.14, 0)", "distance_to_the_next_valence_band_eV": 0.25}, "ground_state": {"method": "r²SCAN", "program": "dft", "energy_above_hull_meV_per_atom": 3, "magnetic_order": "none"}, "notes_on_the_results": {"notes": ["Electrons, whose edge lies at Γ: 0.21 mₑ in the ab plane and 3100 along c, with a harmonic mean of 0.31. Their density-of-states mass, with all bands and valleys, is 0.95 mₑ. At the edge's own wavevector, the next band lies 1.26 eV higher. Among the states within 0.1 eV of the edge, that vertical distance falls to about 1.17 eV.", "The gap of these bands, 0.12 eV, is well under HSE06's with spin–orbit coupling, 0.59, so a light band's mass is probably too light.", "The remaining notes are on the crystal's structure and ground state.", "In r²SCAN, a gap as narrow as this crystal's is often half the real one, or less."], "on_the_method": {"known_error": "These bands' gap is far from HSE06's, which our tests don't cover, and a light band's mass can then be off by a factor of two or more."}}, "run_times": {"this_property": ["r²SCAN single point with band energies, 3 runs (7 atoms, 147 k-points): from 4 s (bands at 1 k-point) to 16 s (bands at 160 k-points) on 4 vCPUs, summing to 28 s.", "r²SCAN single point with band energies, 4 runs (7 atoms, 147 k-points): from 4 s (bands at 248 k-points) to 8 s (bands at 256 k-points) on 16 vCPUs, summing to 25 s.", "BoltzTraP2, band interpolation and Boltzmann transport (7 atoms, 4 bands, 676 irreducible k-points): 22 s on 4 vCPUs (AMD EPYC).", "Together these used 10 vCPU-minutes."]}}